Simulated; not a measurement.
{"step": "SiH2I2* → SiH2I* + I*", "covered_by": "O*, 23 in the cell, or 17.0 a nm²", "face": "Mo₃Si(110)", "about": "Part of a network of reactions for the thermal atomic layer deposition of Mo3Si on itself. The slab was cut from the crystal at rev-vdW-DF2's lattice (a = 4.891 Å), and is 6.7 Å thick, with its lowest 44% of atoms held and Si outermost. In rev-vdW-DF2 it had the lowest surface energy of 15 endings of 5 low-index faces that aren't polar, each in its smallest cell, at chemical potentials midway between those of the film's equilibria with its two neighbouring solids. In rev-vdW-DF2's tests of this slab with Cl, CO and an adatom, a finer k-mesh than the energies' moved an energy of adsorption by up to 0.008 eV (0.5%), a wider cell (where the site was the same) by 0.005 eV (0.3%), and more held layers by 0.05 eV (3.1%), where the percentages are of those energies' mean size.", "method": "Plane-wave PAW DFT in our DFT code. rev-vdW-DF2 made the structures and vibrations, from starts that learned potentials proposed, and r²SCAN+rVV10, optB88-vdW and RPBE are single points on those structures. optB88-vdW is close kin to rev-vdW-DF2, so their agreement shows little. RPBE has no dispersion, so it binds large fragments too weakly, to the slab and to each other. A star marks what is adsorbed. Energies are electronic, with no zero-point energy unless they say so. PET-MAD ran with D3 dispersion. The slab is Mo48Si24, with its lowest 32 atoms held, in a cell of 1.35 nm² by 25 Å, with a dipole correction. Its k-mesh is 2×2 shifted for structures and 3×3 shifted for energies, which are extrapolated from a Gaussian smearing of 0.2 eV. Each energy had a search for lower electronic states. rev-vdW-DF2's also tested for a magnet, and the other methods have spin only where it found one. In a bond or a structure the slab's atoms are marked (s) and the layer's (l), and z is from the slab's highest atom under the layer alone. Atoms count as bonded within 1.22 times the sum of their covalent radii plus 0.1 Å, and hollows of different stacking aren't told apart. Wavenumbers are with the slab held still, so by the reduced mass the stretch of a bond to one of its atoms is too low, by up to about half where that atom is much the lighter. The layer is held still too, so the stretch of a heavy atom's bond to one of its light atoms can be several times too low. The layer's copies are spectators, and whatever the equation names is added to them. Every structure has that same count, which stay whole on the slab but are arranged anew, and its energy is taken against the layer alone, as its own search arranged it, which needn't be the lowest way. What is added can squeeze the spectators into the rest of a small cell, which can cost more than on a wide face at this coverage. Only a metal atom that is added, bare or in a complex, may bond to spectators, and not if one of its ligands is their like. Any other bond to one counts as another species, and so as another step. Whether such a layer would form, or last at a process's temperature, isn't tested here. Each reactant and product is at its lowest found, in a cell of its own with the whole layer. But SiH2I2* was sought by landing the free molecule, so a lower form may lie behind a barrier. A path may pass through such a form, and the values still count from the given one.", "the_layer_alone_in_rev-vdW-DF2": {"copies_by_their_bonds": {"O to 2 Mo and 1 Si": 15, "O to 1 Mo and 1 Si": 3, "O to 2 Si": 2, "O to 1 Mo and 2 Si": 1, "O to 4 Mo and 1 Si": 1, "O to 3 Mo and 1 Si": 1}, "copies_under_a_slab_atom": 3, "it_rebuilds_the_face": "It moves atoms of the slab by up to about 1.2 Å."}, "search": "The learned potential PET-MAD began 18 scans and 40 guesses with the bonds half made, tried tops in 112 further arrangements of the spectators, and refined the lowest. DFT tried 1 of its lowest paths, and a lower one may exist. Moves between sites, of the spectators too, are taken to be faster than the step.", "known_errors": ["Against 15 barriers of small molecules on Ru, Rh, Ir and NiAl, derived from measurements (three are those of functionals that match molecular beams, one of them RPBE), the mean absolute error was 0.41 eV (46% of the mean size) in rev-vdW-DF2, 0.50 (55%) in r²SCAN+rVV10, 0.35 (39%) in optB88-vdW and 0.16 (18%) in RPBE. On average rev-vdW-DF2 put the 7 from the gas 0.56 eV (77%) too low, the 5 splittings on the surface 0.29 eV (31%) too low and the 3 recombinations 0.28 eV (22%) too high. In rev-vdW-DF2, 29 differences between them of over 0.2 eV (0.87 on average) were 58% off, and 86% had the right sign. So rev-vdW-DF2 missed our pass mark (0.2 eV and 25%, with differences under 50% off and 85% right in sign). RPBE met it. Trends between faces are barely tested. No measured case had a halogen, a precursor or a large ligand, or was on Mo or a silicide.", "That check is of clean faces. Among spectators only two values were checked, water's binding among O on Ru and CO's barrier to burning among O on Rh (with 0.44 of a layer, against the measured 0.5), and the mean absolute error was 0.18 eV (20% of the mean size) in rev-vdW-DF2, 0.33 (37%) in r²SCAN+rVV10, 0.18 (21%) in optB88-vdW and 0.27 (30%) in RPBE. These are too few for a pass.", "A lower arrangement may exist. A fragment that is no step's reactant has seldom had such a start.", "Of 161 random states and tops on covered faces, a search twice as long from another seed found one lower by over 0.1 eV for 29 (18%), by 1.12 eV at most, and only a higher one for 25. It found one for 1 of the 2 that had none.", "In 14 random cases with no spin in the narrower cells, VASP's r²SCAN+rVV10 gave the saddles' heights over their two ends within 0.008 eV of this program's on average (1.0% of their mean size), and 0.04 eV at worst."], "outcome": "On the lowest proposed path DFT couldn't converge this step's saddle, so the barrier is only an estimate, which may be too high or too low. The top is no stationary point: DFT relaxed it with its reacting coordinates held where PET-MAD's path was highest, and with springs on any other bond within the adsorbate that was about to part. ", "top_above_the_reactants_eV": {"clean": {"rev-vdW-DF2": 0.15, "r²SCAN+rVV10": 0.14, "optB88-vdW": 0.16, "RPBE": 0.19}}, "top_above_the_free_molecule_eV": {"clean": {"rev-vdW-DF2": -1.72, "r²SCAN+rVV10": -1.83, "optB88-vdW": -1.58, "RPBE": -0.72}}, "top_above_the_products_eV": {"clean": {"rev-vdW-DF2": 0.39, "r²SCAN+rVV10": 0.22, "optB88-vdW": 0.53, "RPBE": 0.25}}, "reaction_energy_eV": {"covered": {"r²SCAN+rVV10": -1.11, "optB88-vdW": -1.31, "RPBE": -1.13, "signs": "agree"}, "clean": {"rev-vdW-DF2": -0.24, "r²SCAN+rVV10": -0.08, "optB88-vdW": -0.37, "RPBE": -0.06}}, "in_rev-vdW-DF2": {"apart": {"SiH2I2*": "I to 1 Si", "I*": "I to 1 Si", "SiH2I*": "Si to 1 Si"}, "at_the_top": {"bonds_to_the_slab_Å": {"I1–Si(s)": [2.6], "I5–Si(s)": [2.51]}, "own_bonds_Å": {"I1–Si2": 2.62, "Si2–H3": 1.5, "Si2–H4": 1.5, "Si2–I5": 3.08}, "bader_charge_e": -0.28, "bader_charges_e": {"I1": -0.33, "Si2": 1.67, "H3": -0.59, "H4": -0.62, "I5": -0.4}, "work_function_eV": {"the_layer_alone": 6.03, "with_it": 4.96}, "moment_of_the_cell_μB": 0.94, "wavenumbers_cm-1": "35i 38 41 44 56 85 121 137 245 248 534 610 880 2074 2124", "to_the_nearest_spectators_Å": ["Si2–O(l) 3.03", "H3–O(l) 3.21", "I1–O(l) 3.28"]}}, "notes": ["SiH2I2* is bound differently on the clean face (Si to 2 Mo and 2 Si; H to 1 Mo (×2)), so the two faces' values are of unlike states.", "The two faces' tops are bound in unlike ways, so their difference includes a change of path."], "doubts": ["The barrier to getting through the layer from the gas has no estimate here, and may be what limits this step.", "Some of these results are doubtful; see the notes after them."], "notes_on_the_results": {"doubts": ["SiH2I2*, with the layer, moves an atom of the slab by about 1.77 Å, so it doesn't simply lie on the face as that was cut.", "On PET-MAD 30 of 112 starts of SiH2I2* broke up, so it may split where it reaches the slab, as most of those starts put it in a ready hole in the layer. Its state is only the lowest that stayed whole.", "In rev-vdW-DF2 2 of 5 starts of SiH2I2* on the clean face didn't stay as they were. The lowest of those became SiHI2* + H*, 0.04 eV below the given state, which may be short-lived.", "On PET-MAD 36 of 112 starts of SiH2I2* on the clean face broke up, so it may split as it lands. Its state is only the lowest that stayed whole.", "I*, with the layer, moves an atom of the slab by about 1.63 Å, so it doesn't simply lie on the face as that was cut.", "In rev-vdW-DF2 1 of 4 starts of I* didn't stay as they were. The lowest of those moved an atom of the surface by 1.9 Å, 0.27 eV above the given state.", "SiH2I*, with the layer, moves an atom of the slab by about 1.74 Å, so it doesn't simply lie on the face as that was cut.", "In rev-vdW-DF2 2 of 5 starts of SiH2I* on the clean face didn't stay as they were. The lowest of those became SiH2* + I*, 0.51 eV below the given state, which may be short-lived."]}, "run_times": ["a search for a fragment's layers with the learned potential PET-MAD (104 atoms): 3,660 s on 16 vCPUs (AMD EPYC).", "anneals by molecular dynamics, and relaxations with a learned potential, and not DFT (95 atoms): 125 s on one shared H100.", "relaxations with a learned potential, and not DFT (95 atoms): 3 s on one shared H100.", "rev-vdW-DF2 relaxation of a slab in our DFT code, 5 runs (95 atoms): 105 to 202 s each on 16 vCPUs (AMD EPYC, Intel Xeon).", "rev-vdW-DF2 single point on a slab in our DFT code, with a search for lower electronic states, 5 runs (95 to 100 atoms): 63 to 1,179 s each on 16 vCPUs (AMD EPYC, Intel Xeon).", "a search for a fragment's poses with the learned potential PET-MAD (77 atoms): 943 s on 16 vCPUs (AMD EPYC).", "a search for a step's saddles with the learned potential PET-MAD, 2 runs (77 to 100 atoms): 883 to 2,932 s each on 16 vCPUs (AMD EPYC, Intel Xeon).", "a search for a fragment's poses among spectators with the learned potential PET-MAD (100 atoms): 1,024 s on 16 vCPUs (Intel Xeon).", "rev-vdW-DF2 search for a saddle and its ends in our DFT code, with the learned potential PET-MAD choosing the steps, 2 runs (100 atoms): 2,274 to 4,104 s each on 16 vCPUs (Intel Xeon).", "r²SCAN+rVV10 single point on a slab in our DFT code, with a search for lower electronic states, 3 runs (95 to 100 atoms): 616 to 937 s each on 16 vCPUs (Intel Xeon).", "optB88-vdW single point on a slab in our DFT code, with a search for lower electronic states, 3 runs (95 to 100 atoms): 69 to 562 s each on 16 vCPUs (AMD EPYC, Intel Xeon).", "RPBE single point on a slab in our DFT code, with a search for lower electronic states, 3 runs (95 to 100 atoms): 66 to 1,233 s each on 16 vCPUs (Intel Xeon).", "rev-vdW-DF2 force constants of an adsorbate by finite differences in our DFT code, 2 runs (100 atoms): 780 to 1,342 s each on 16 vCPUs (Intel Xeon)."]}